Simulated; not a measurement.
{"film": "amorphous Na₂Si₂O₅", "guest": "Mo", "charge": "0", "method": "Plane-wave PAW DFT in our DFT code, at Γ, in fixed periodic cells with one added atom of the guest. Many starts were proposed by a learned potential, and r²SCAN found every structure here, with a cutoff of 330 eV, coarse grids and a held total spin. Energies are single points at those structures, with a free spin and the program's search for lower electronic states, in r²SCAN, r²SCAN+rVV10 and PBEsol at 570 eV, and in HSE06 and DD-PBE0 at 510 eV. (The cutoffs are smooth, and the program's warnings quote their upper ends, 10% higher.) Another method may prefer another site, spin or path than r²SCAN's. DD-PBE0 is PBE0 with 1/ε∞ of exact exchange, here 0.44. A full shell with a wide gap was tested for a magnetic state only in r²SCAN. There is no spin–orbit coupling, and no thermal or zero-point term. A cell's highest filled and lowest empty Kohn–Sham levels are given where they lie at the guest, shifted for its images, which can put them outside the gap.", "cells": "The film is modelled by 6 periodic cells, with no surface, which were chosen from 8 for a low energy, a wide gap and few dangling bonds. First the learned potential PET-MAD-S 1.6 quenched them from the melt at a median rate of about 70 K/ps, with springs to keep hot anions from pairing. r²SCAN, in an earlier build of our DFT code, then aged each by keeping whichever of over 100 local disturbances lowered it, and r²SCAN+rVV10 relaxed it to zero stress. This record uses 2 of them.", "check_against_measurements": "This film and charge haven't been checked. In the method's main check, which it missed, singly charged ions' barriers in SiO₂ and As₂Se₃ were about a quarter too low. Six looser comparisons were from 56% too low to 31% too high, and four disputed or doubtful measurements were missed by factors of 2 to 9.", "known_errors": "Cells' barriers scatter by a median 21% of their mean. A missed chain leaves a barrier too high, and a missed site too low. Searched twice as hard from another seed, 11 barriers under 2.8 eV moved by a mean of 7% (37% at worst). Higher ones are usually too high: 11 moved by a mean of 12% (39% at worst), mostly downwards. The RPA, at r²SCAN's structures, differed from 113 full shells' barriers by a mean of 4%, and VASP's r²SCAN from 14 barriers by 1%. In cells four times as large, 9 barriers at charge +1 moved by a mean of 1.4%, and 3 other saddles weren't found again. Real films have rarer and deeper traps, and other defects, than a few small cells do.", "film_alone": {"atoms_in_a_cell": {"Na": 24, "O": 60, "Si": 24}, "density_g_per_cm3": 2.49, "r²SCAN_permittivity_at_Γ_as_a_median_of_three_cells": {"static": 5.92, "optical": 2.27}, "gap_at_Γ_eV": {"r²SCAN": 4.28, "r²SCAN+rVV10": 4.16, "PBEsol": 3.69, "HSE06": 5.36, "DD-PBE0": 8.0}}, "definitions": "A cell's barrier is the highest top on the lowest chain of hops found that takes the guest from its lowest site to a site at least 10 Å away, and counts from the lowest site. The search, in r²SCAN, pulled the guest from the low sites in many directions, ran elastic bands between some of them, converged the saddles that mattered, and relaxed to both sides of each. The other methods were run only at the first site and r²SCAN's one or two highest tops, so they can miss their own highest. It's that atom's own barrier, with no field and no other defect. The charge is the whole cell's, and the barrier has no correction for its images. The film's strain energy is that of its atoms as they stand, with the guest taken away, over the untouched film. Its lasting change compares the last site with the first, each emptied and relaxed. Two of the film's atoms count as bonded up to 0.33 Å over their covalent radii's sum, unless both are Si, Ge, B or P and they share two or more N, O or C neighbours. A bond is listed as broken or made only if their distance also changes by over 0.5 Å, and a metal's contacts with metals, Si or Ge aren't listed.", "this_charge's_mean_energy_over_the_stablest_at_mid-gap_eV": {"r²SCAN": 1.85, "HSE06": 2.6}, "mean_barrier_eV": {"r²SCAN": 3.48, "r²SCAN+rVV10": 3.46, "PBEsol": 3.58, "HSE06": 3.54, "DD-PBE0": 3.67}, "methods_spread_percent_of_r²SCAN's": 6, "methods_agree_on_the_cells'_order": true, "rates": {"about": "log₁₀ of the rate a second of such a move, from each method's mean barrier, with an assumed prefactor of 10¹³ a second, no field, and the film and the charge unchanged. An error of 0.2 eV is 1.5 powers of ten at 400 °C.", "100 °C": {"r²SCAN": -34.0, "r²SCAN+rVV10": -33.7, "PBEsol": -35.4, "HSE06": -34.8, "DD-PBE0": -36.6, "r²SCAN's_slowest_and_fastest_cells": [-38.8, -29.1]}, "400 °C": {"r²SCAN": -13.1, "r²SCAN+rVV10": -12.9, "PBEsol": -13.8, "HSE06": -13.5, "DD-PBE0": -14.5, "r²SCAN's_slowest_and_fastest_cells": [-15.7, -10.3]}}, "by_cell": {"cell 1": {"search": "711 pulls (63 of them drawing together atoms of the film that had lost a bond) and 20 bands met 542 sites and 48 converged saddles, in 41,153 force calls, of which the last 8,080 gained little or nothing. It had gone on from a lower site that was found after it first ended.", "barrier_eV": {"r²SCAN": 3.12, "r²SCAN+rVV10": 3.11, "PBEsol": 3.04, "HSE06": 3.11, "DD-PBE0": 3.09}, "r²SCAN": {"lowest_site": {"film's_bonds_changed": {"broken": {"Na–O": 21, "Si–O": 2}, "made": {"Na–O": 20, "Si–O": 1}}, "neighbours_Å": "O 2.06, O 2.17, O 2.18, O 2.19", "guest's_Bader_charge_e": 1.35, "cell's_moment_μB": 4.0, "guest's_Hirshfeld_moment_μB": 3.32, "highest_filled_level": {"over_the_film's_valence_edge_eV": 2.19, "share_on_the_guest": 0.7}, "lowest_empty_level": {"over_the_film's_valence_edge_eV": 4.22, "share_on_the_guest": 0.41}, "film's_strain_energy_eV": 7.01, "atoms_within_3.6_Å_of_the_guest_xyz": "O 1.91 -0.10 0.77; O -0.36 1.08 1.85; O 0.52 -1.34 -1.63; O -1.91 -0.17 -1.06; O -1.96 -1.98 0.88; Si -2.80 -1.28 -0.34; Si 1.08 -2.73 -1.07; Na 2.65 1.60 -0.69; Si 3.09 -1.05 0.15; Si 0.55 2.17 2.59; Na -2.09 2.18 -1.62; O 2.35 -2.59 -0.04; Na 1.97 -0.15 -2.96; O -0.13 -3.55 -0.36; Na -2.17 2.52 1.37"}, "highest_top": {"distance_from_the_lowest_site_Å": 10.5, "film's_bonds_changed_since_then": {"broken": {"Na–O": 26}, "made": {"Na–O": 29}}, "neighbours_Å": "O 2.07, O 2.09, O 2.23, O 2.43, O 2.55", "guest's_Bader_charge_e": 1.34, "cell's_moment_μB": 4.0, "guest's_Hirshfeld_moment_μB": 3.38, "highest_filled_level": {"over_the_film's_valence_edge_eV": 1.93, "share_on_the_guest": 0.73}, "lowest_empty_level": {"over_the_film's_valence_edge_eV": 4.09, "share_on_the_guest": 0.49}, "film's_strain_energy_eV": 7.64, "atoms_within_3.6_Å_of_the_guest_xyz": "O 2.00 0.24 0.47; O -0.59 -1.56 1.25; O 0.57 2.12 -0.40; O -2.21 0.47 0.90; O -1.94 -1.43 -0.83; Si -2.22 -1.38 0.87; Si 2.18 1.82 0.16; Na 1.80 -2.07 1.19; Si -2.85 1.67 0.00; Si -0.33 3.30 0.30; Na 1.80 0.64 2.77; O -3.00 1.11 -1.50; O -1.89 2.99 -0.14"}, "hops": [{"top_eV": 1.83, "neighbours_at_the_top_Å": "O 2.02, O 2.24, O 2.50, Si 2.96, Na 3.02", "next_site_eV": 1.04, "neighbours_there_Å": "O 2.06, O 2.24, O 2.29, Si 2.79, Na 2.99", "guest_moves_Å": 2.0, "film's_largest_move_Å": 1.4}, {"top_eV": 2.9, "neighbours_at_the_top_Å": "O 2.25, O 2.25, Si 2.65, O 2.72", "next_site_eV": 0.59, "neighbours_there_Å": "O 2.14, O 2.18, O 2.21, Si 2.74, Na 3.19", "guest_moves_Å": 2.3, "film's_largest_move_Å": 3.9, "lesser_sites_passed": 2}, {"top_eV": 2.55, "top_is": "the highest point of a pull or a band, as no saddle converged", "neighbours_at_the_top_Å": "O 2.09, O 2.21, O 2.25, Si 2.77, Na 3.66", "next_site_eV": 0.0, "neighbours_there_Å": "O 2.16, O 2.16, O 2.23, O 2.62, Si 2.81, Na 3.13", "guest_moves_Å": 0.1, "film's_largest_move_Å": 3.5, "lesser_sites_passed": 1}, {"top_eV": 2.77, "neighbours_at_the_top_Å": "O 2.06, O 2.13, O 2.17, O 2.50, O 2.78, Na 2.93, Na 3.16", "next_site_eV": 1.8, "neighbours_there_Å": "O 2.07, O 2.16, O 2.30, O 2.36, O 2.68, Na 3.03", "guest_moves_Å": 4.3, "film's_largest_move_Å": 3.0, "lesser_sites_passed": 4}, {"top_eV": 2.82, "neighbours_at_the_top_Å": "O 2.02, O 2.11, O 2.34, O 2.39", "next_site_eV": 1.77, "neighbours_there_Å": "O 2.04, O 2.11, O 2.19, O 2.31, O 2.79, Na 2.83, Na 3.22", "guest_moves_Å": 3.2, "film's_largest_move_Å": 2.1, "lesser_sites_passed": 5}, {"top_eV": 3.12, "neighbours_at_the_top_Å": "O 2.07, O 2.09, O 2.23, O 2.43, O 2.55", "next_site_eV": 2.47, "neighbours_there_Å": "O 2.09, O 2.11, O 2.17, O 2.21, Na 2.93", "guest_moves_Å": 2.5, "film's_largest_move_Å": 2.9, "lesser_sites_passed": 1}], "film's_bonds_changed_at_the_end": {"broken": {"Na–O": 25}, "made": {"Na–O": 26}}, "lasting_change_in_the_film_eV": -0.18}}, "cell 2": {"search": "4 paths that a learned potential proposed, 551 pulls (171 of them drawing together atoms of the film that had lost a bond) and 19 bands met 413 sites and 35 converged saddles, in 34,064 force calls, of which the last 14,299 gained little or nothing.", "barrier_eV": {"r²SCAN": 3.84, "r²SCAN+rVV10": 3.8, "PBEsol": 4.12, "HSE06": 3.96, "DD-PBE0": 4.24}, "r²SCAN": {"lowest_site": {"film's_bonds_changed": {"broken": {"Na–O": 5, "Si–O": 3}, "made": {"Na–O": 5, "Si–O": 1}}, "neighbours_Å": "O 1.72, O 2.18, O 2.22, Si 2.46, Si 2.52, O 2.58, Na 2.92", "guest's_Bader_charge_e": 1.36, "cell's_moment_μB": 0, "highest_filled_level": {"over_the_film's_valence_edge_eV": 2.47, "share_on_the_guest": 0.67}, "lowest_empty_level": {"over_the_film's_valence_edge_eV": 4.21, "share_on_the_guest": 0.58}, "film's_strain_energy_eV": 11.51, "atoms_within_3.6_Å_of_the_guest_xyz": "O 0.97 -0.75 1.20; O -1.13 1.63 -0.90; O -2.02 -0.82 -0.43; Si 1.37 1.98 -0.51; Si 1.30 -1.14 -1.82; O -1.21 0.88 2.10; Na -0.69 -2.83 -0.28; Na -3.01 1.07 0.52; Si -1.08 3.15 -0.35; O 0.48 3.31 0.23; O 0.43 -0.66 -3.26; Na 2.76 0.27 2.09; Si -2.76 -1.03 -1.84; O 1.54 2.39 -2.05; O 2.85 2.09 0.30"}, "highest_top": {"distance_from_the_lowest_site_Å": 8.2, "film's_bonds_changed_since_then": {"broken": {"Na–O": 21, "Si–O": 3}, "made": {"Na–O": 19, "Si–O": 3}}, "neighbours_Å": "O 1.79, O 1.92, O 2.07, O 2.26, Si 2.44", "guest's_Bader_charge_e": 1.7, "cell's_moment_μB": 0.0, "guest's_Hirshfeld_moment_μB": 0.01, "highest_filled_level": {"over_the_film's_valence_edge_eV": 2.37, "share_on_the_guest": 0.58}, "lowest_empty_level": {"over_the_film's_valence_edge_eV": 3.82, "share_on_the_guest": 0.48}, "film's_strain_energy_eV": 14.94, "atoms_within_3.6_Å_of_the_guest_xyz": "O 1.30 -1.23 -0.04; O -1.84 0.54 -0.01; O 0.49 1.86 -0.74; O -0.82 -1.37 -1.60; Si 1.07 -0.47 2.14; Na -0.99 1.24 -2.33; Si 2.03 2.21 -1.12; O 0.81 -2.13 2.37; O 2.67 0.82 -1.76; Na 1.10 2.80 1.59; Na -2.43 1.45 2.03; Na -3.27 -1.36 0.26; Si -0.41 -1.73 -3.08"}, "hops": [{"top_eV": 3.07, "top_is": "the highest point of a pull or a band, as no saddle converged", "neighbours_at_the_top_Å": "O 2.00, O 2.21, O 2.51, Si 2.52, Na 2.78, Na 3.10, Na 3.33", "next_site_eV": 2.09, "neighbours_there_Å": "O 1.82, O 2.00, Si 2.42, O 2.76, Na 3.05", "guest_moves_Å": 1.6, "film's_largest_move_Å": 2.1, "lesser_sites_passed": 5}, {"top_eV": 2.53, "neighbours_at_the_top_Å": "O 2.11, O 2.23, O 2.63, Na 2.98", "next_site_eV": 1.62, "neighbours_there_Å": "O 1.70, O 1.98, Si 2.52, Na 3.05", "guest_moves_Å": 4.6, "film's_largest_move_Å": 3.2, "lesser_sites_passed": 5}, {"top_eV": 3.8, "neighbours_at_the_top_Å": "O 1.71, O 1.98, O 2.75, Na 2.82", "next_site_eV": 3.14, "neighbours_there_Å": "O 1.68, O 2.00, O 2.44, O 2.79, Na 2.85, Na 3.27", "guest_moves_Å": 2.3, "film's_largest_move_Å": 3.5, "lesser_sites_passed": 1}, {"top_eV": 3.82, "top_is": "the highest point of a pull or a band, as no saddle converged", "neighbours_at_the_top_Å": "O 1.74, O 1.98, Na 3.01, Na 3.10", "next_site_eV": 2.2, "neighbours_there_Å": "O 1.78, O 1.79, O 2.15, O 2.29, Si 2.37", "guest_moves_Å": 2.7, "film's_largest_move_Å": 2.8, "lesser_sites_passed": 5}, {"top_eV": 3.84, "top_is": "the highest point of a pull or a band, as no saddle converged", "neighbours_at_the_top_Å": "O 1.79, O 1.92, O 2.07, O 2.26, Si 2.44", "next_site_eV": 1.95, "neighbours_there_Å": "O 1.79, O 1.79, O 2.09, Si 2.36", "guest_moves_Å": 0.9, "film's_largest_move_Å": 2.5, "lesser_sites_passed": 2}, {"top_eV": 3.23, "neighbours_at_the_top_Å": "O 1.74, O 1.86, O 2.12, Si 2.37, O 2.48", "next_site_eV": 3.22, "neighbours_there_Å": "O 1.73, O 1.91, O 2.11, O 2.31, Si 2.39", "guest_moves_Å": 1.8, "film's_largest_move_Å": 1.5, "lesser_sites_passed": 1}], "film's_bonds_changed_at_the_end": {"broken": {"Na–O": 23, "Si–O": 3}, "made": {"Na–O": 19, "Si–O": 3, "Si–Si": 1}}, "lasting_change_in_the_film_eV": 1.7}}}, "doubts": ["Some of these results are doubtful; see the notes after them."], "notes_on_the_results": {"doubts": ["The highest top in cell 2 is the highest point of a pull or a band, as no saddle converged, so it's rough.", "In cell 2 the single points put the barrier far from the search's own, so an electronic state probably differs.", "In cell 2 the guest leaves the film damaged, so a lower way probably exists, which may be a collective one.", "In the single step over the highest top in cell 2, one of the film's atoms moves 1.0 Å, and the guest only 0.1 Å. That may be what frees the guest, or a lower chain may avoid it."]}, "run_times": ["further relaxations at one charge, in r²SCAN at the searches' cutoff, in our DFT code, 2 runs (109 atoms): 162 to 163 s each on one H100.", "a stretch of the search for hops, in r²SCAN at the searches' cutoff, in our DFT code, 7 runs (109 atoms): 324 to 3,459 s each on one H100.", "searches for saddles and their ends with a learned potential, and not DFT, 6 runs (109 atoms): 564 to 1,191 s each on one shared H100.", "relaxations of the film with the guest taken out, in r²SCAN at the searches' cutoff, in our DFT code, 3 runs (108 atoms): 727 to 1,035 s each on 4 vCPUs (AMD EPYC 9755, Intel Xeon).", "single points in r²SCAN, with the search for lower states, in our DFT code, 9 runs (108 to 109 atoms): 110 to 1,699 s each on 8 vCPUs (AMD EPYC 9755, Intel Xeon).", "bands that could complete a lower chain, in r²SCAN at the searches' cutoff, in our DFT code (109 atoms): 82 s on one H100.", "single points in r²SCAN, then r²SCAN+rVV10, then PBEsol, with the search for lower states, in our DFT code, 5 runs (109 atoms): 209 to 1,474 s each on 8 vCPUs (AMD EPYC 9755, Intel Xeon).", "single points in HSE06, then DD-PBE0, with the search for lower states, in our DFT code, 5 runs (109 atoms): 30 to 62 s each on one H100.", "saddles from proposed paths, in r²SCAN at the searches' cutoff, in our DFT code (109 atoms): 230 s on one H100."]}